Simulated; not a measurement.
{"formula": "CaZrF6", "space_group": "Fm-3m", "property": "band gap under pressure", "method": {"name": "r²SCAN, from cells of slightly less and more volume with the shape and atoms relaxed, at 0 K", "program": "dft", "known_error": "In our tests of r²SCAN on nine mostly stiff crystals without moments, the gap's dE/d ln V was on average 1.0 eV from the measured one and its dE/dP 7 meV per GPa, though a soft crystal's error per GPa can be many times that."}, "notes": ["The remaining notes are on the crystal's structure and ground state.", "The gap of a halide in r²SCAN is typically 25 to 35% too narrow, by our tests."], "caution": "The crystal's structure or ground state is in some doubt; see the notes after the results.", "structure": {"cell": {"a": 8.533}, "sites": [["Ca", "4a", 0, 0, 0], ["Zr", "4b", 0.5, 0.5, 0.5], ["F", "24e", 0.2639, 0, 0]], "relaxed_in": "r²SCAN", "starting_structure": "a calculated one from the Materials Project"}, "values": {"gap_slope_with_pressure_meV_per_GPa": 49.8, "gap_slope_with_log_volume_eV": -3.04, "least_direct_gap_slope_with_log_volume_eV": -3.04, "hydrostatic_bulk_modulus_GPa": 61.1}, "measured": ["Measured: bulk modulus 37 GPa (300 K)."], "ground_state": {"method": "r²SCAN", "program": "dft", "energy_above_hull_meV_per_atom": 38, "band_gap_eV": 7.7, "magnetic_order": "none"}, "notes_on_the_results": {"notes": ["With 2% less and more volume (steps of 0.02 in ln V), and the shape and atoms relaxed, the pressure changes by +1.29 and −1.16 GPa, which is a bulk modulus of 61.1 GPa.", "The r²SCAN gap changes by +62 meV when squeezed and by −60 meV when stretched, so dE/d ln V is −3.04 eV and dE/dP is 49.8 meV per GPa.", "The gap stays direct, so the least direct gap has nearly the same slope.", "The remaining notes are on the crystal's structure and ground state.", "The crystal lies 38 meV per atom above another structure of this formula, one from our own calculations in space group P2_1/m."]}, "run_times": {"this_property": ["r²SCAN relaxation in a fixed cell (8 atoms, 6×6×6 k-mesh, 1 step): 3 s on 4 vCPUs (AMD EPYC 9R45).", "r²SCAN relaxation in a fixed cell, 2 runs (8 atoms, 6×6×6 k-mesh, 3 steps): 8 to 9 s each on 4 vCPUs (AMD EPYC).", "r²SCAN single point with band energies, 3 runs (8 atoms, 4×4×4 k-mesh, bands at 22 k-points): 6 to 7 s each on 4 vCPUs (AMD EPYC), summing to 19 s.", "Together these used 2.6 vCPU-minutes."]}}